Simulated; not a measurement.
{"title": "On bare bixbyite Y₂O₃(111), one Y atom takes 2 CH₃COO", "sort": "removal by an acid", "process": "A model of a step in thermal atomic layer etching. Materials and reagents are varied systematically, so this pair needn't be a known or workable etch.", "surface": "bare bixbyite Y₂O₃(111). The reacting atom is one of the top Y atoms, chosen for its low coordination. It starts with 5 O as neighbours.", "notation": "Each energy is that of its equation's right side less the left, so it's negative where energy is released. What isn't in square brackets is a gas.", "series": [{"series": "On oxides, a metal atom takes 2 CH₃COO", "what_changes": "the surface", "here": "bare bixbyite Y₂O₃(111)"}, {"series": "On the (111) face of a bixbyite oxide, a metal atom takes 2 CH₃COO", "what_changes": "the compound", "here": "Y₂O₃"}, {"series": "On bare bixbyite Y₂O₃(111), one Y atom takes 2 of an anionic ligand", "what_changes": "the ligand", "here": "CH₃COO"}, {"series": "On bare bixbyite Y₂O₃(111), one Y atom takes one CH₃COO after another", "what_changes": "their number", "here": 2}], "method": {"slab": "The slab was cut from the bulk crystal, with 3 trilayers, of which the lowest is held. Its back is bare and relaxed. For this record DFT relaxed all but the 40 held atoms of the slab's 120 (Y₄₈O₇₂), in a periodic cell of 14.97 by 14.97 Å at 120° (1.94 nm²) that is 27.5 Å high.", "dft": "Plane-wave PAW DFT in our DFT code, with a cutoff of 570 eV (around which the plane waves fade out), the Γ point alone, Gaussian smearing of 0.02 eV and a dipole correction. Each gas is one molecule in a box, at the same cutoff. Structures were converged on r²SCAN+rVV10's own forces, to 0.03 eV/Å unless a doubt says otherwise, by our optimiser, in which a learned potential only chooses the next point. Each energy is then a single point with a search for lower electronic states, magnetic ones included. The values in HSE06-D3(BJ), rev-vdW-DF2, RPBE and ωB97M-V are such single points on r²SCAN+rVV10's structures, and not those methods' own minima or saddles. RPBE has no dispersion term, so can put a state that dispersion binds, as it does a large adsorbed molecule, far too high.", "search": "Each changed surface was searched with the potential PET-MAD-S 1.6, learned from r²SCAN without spin, with D3(BJ) added, in 432 to 480 relaxations from random starts, short hot dynamics, ligands placed anew, hops of anions and hops of protons. Only forms in which every ligand is whole and bonded to the reacting atom, and no other metal atom has moved by over 1.6 Å, were counted. Those counts include a deeper search, from new starts and with more moves of anions, for the surface with 1 CH₃COO on its Y atom and 1 H on its O atoms and the surface with 2 CH₃COO on its Y atom and 2 H on its O atoms. For the surface with 2 CH₃COO on its Y atom and 2 H on its O atoms, DFT also relaxed a form that was found from another start. Molecules' shapes and spins were searched with the learned potential OrbMol-v2. DFT relaxed the lowest one or few of each, and its own lowest is given. A lower form may exist."}, "known_errors": ["This sort missed our check against whether acetylacetone etches oxide powders continuously, a little or not at all, which tests only an order. Over 9 cases, the energy of an atom's whole removal from one flat face in r²SCAN+rVV10 put 7 of 20 like pairs (35%) in the measured order, where the mark was 75% and chance gives 50%. So these energies alone don't tell which oxides an acid etches. No other acid was tested. Split afterwards, 4 of 6 pairs of one valence were right, but only 3 of the other 14. The likely reason is that these energies lack the entropy of the gas that is used up, and so favour a metal that takes more ligands.", "A search with twice the effort and another seed led DFT to a form of one of the changed surfaces over 0.1 eV lower in 11 of 46 repeated cases (by up to 1.33 eV). Those repeats were made without any deeper search. On halides, slabs with 1.5 to 2.1 times the atoms changed 12 cases' energies by 0.076 eV on average (2.1% of their mean size), and by at most 0.22. VASP, on the same structures and where it found the same total moments, changed 26 cases' energies by 0.035 eV on average (1.3% of their mean size), and by at most 0.18. A finer k-mesh changed 24 cases' energies by 0.007 eV on average (0.2% of their mean size), and by at most 0.08.", "With two or more ligands on the atom, one search alone can miss a far lower form. ", "Molecules and crystals passed our check of the changes between like cases, against measured or tabulated enthalpies, which include the vibrations that these energies lack. r²SCAN+rVV10's mean errors, with their shares of the enthalpies' mean size, were 0.17 eV (5%) for 19 sublimations of halides, 0.10 eV (9%) for 13 gaseous dimers and adducts, 0.31 eV (33%) for 9 gas reactions that each exchange two to four F for Cl (half of it from InF₃ alone) and 0.33 eV (35%) for 4 reactions that form gaseous acetylacetonates. In the first two groups its values mostly lie above the enthalpies. On r²SCAN+rVV10's structures the four shares were 4, 8, 50 and 52% in HSE06-D3(BJ); 11, 10, 39 and 46% in rev-vdW-DF2; 43, 42, 41 and 53% in RPBE; 4, 5, 35 and 24% in ωB97M-V.", "Energies are electronic ones, extrapolated to no smearing, with no zero-point, thermal or entropy terms and no spin–orbit coupling. They hold for this slab and coverage, and the slab's size wasn't varied for this case.", "These are differences between minima. No barrier was calculated, nor any decomposition of the ligands, and each gas is the one written molecule, though some would condense or form larger ones."], "values": [{"quantity": "energy to take up the last ligand from its acid", "definition": "[the surface with 1 CH₃COO on its Y atom and 1 H on its O atoms] + CH₃COOH → [the surface with 2 CH₃COO on its Y atom and 2 H on its O atoms]", "eV": {"r²SCAN+rVV10": -2.34, "HSE06-D3(BJ)": -2.33, "rev-vdW-DF2": -2.07, "RPBE": -1.39, "ωB97M-V": -2.35}, "agreement": "The 4 methods with dispersion agree on the sign, and span 0.28 eV, or 12% of r²SCAN+rVV10's value. RPBE, without dispersion, has the same sign as r²SCAN+rVV10."}], "notes": ["In the search for the surface with 1 CH₃COO on its Y atom and 1 H on its O atoms, the learned potential met a form 0.65 eV below its own lowest, in which a ligand was no longer bonded to the reacting atom, and which DFT didn't calculate. That form was passed over, so the state may be metastable.", "With 1 CH₃COO, 1 of the surface's own O has changed site. That state's energy includes this, on which the methods can differ much.", "In the search for the surface with 2 CH₃COO on its Y atom and 2 H on its O atoms, the learned potential met a form 0.65 eV below the given one, in which a ligand was no longer bonded to the reacting atom, and which DFT didn't calculate. That form was passed over, so the state may be metastable.", "With 2 CH₃COO, 1 of the surface's own O has changed site. That state's energy includes this, on which the methods can differ much."], "states": {"about": "All of these are r²SCAN+rVV10's, unless a key names another method. An atom's number is its place in the cell, and a bonded neighbour is any atom within about 1.3 times the sum of the covalent radii. A slab's gap and edges are those of the whole thin slab at its k-points, surface states and underside included, so they aren't the material's own. The dipole is the whole cell's, and is positive where its positive end is on top. Numbers differ from state to state. Positions are those of the reacting atom, its ligands and their bonded neighbours, or of the atoms around a vacancy, with the vacuum along +z.", "each": [{"state": "the starting surface", "formula": "Y₄₈O₇₂", "bonded_neighbours_Å": {"Y106": "O115 2.18, O80 2.20, O111 2.24, O109 2.24, O88 2.40"}, "bonds_that_tie_it_to_the_surface_Å": {"Y106": [2.18, 2.2, 2.24, 2.24, 2.4]}, "bader_charges_e": {"Y106": 2.19}, "gap_eV": {"r²SCAN+rVV10": 3.51, "HSE06-D3(BJ)": 4.38}, "band_edges_from_the_vacuum_eV": {"r²SCAN+rVV10": {"highest_filled": -5.7, "lowest_empty": -2.19}, "HSE06-D3(BJ)": {"highest_filled": -6.37, "lowest_empty": -1.99}}, "dipole_e_Å": 0.0, "positions_Å": "O80 9.28 3.36 11.06; O88 9.46 0.75 12.39; Y106 9.36 3.00 13.22; O109 7.29 2.23 13.59; O111 9.39 5.20 13.59; O115 11.37 2.33 13.72"}, {"state": "the surface with 1 CH₃COO on its Y atom and 1 H on its O atoms", "formula": "Y₄₈C₂H₄O₇₄", "other_starts_relaxed_by_dft_lie_higher_by_eV": [0.05, 0.05, 0.37], "bonded_neighbours_Å": {"Y106": "O109 2.13, O111 2.23, O80 2.23, O88 2.29, O125 2.47, O122 2.58, C123 2.88", "H121": "O115 0.96"}, "bonds_that_tie_it_to_the_surface_Å": {"Y106": [2.13, 2.23, 2.23, 2.29]}, "ligands'_bonds_to_metal_atoms_Å": ["CH₃COO: O122–Y98 2.42, O122–Y103 2.53, O122–Y106 2.58, O125–Y106 2.47"], "rise_from_its_starting_place_Å": 0.03, "bader_charges_e": {"Y106": 2.2, "O122": -1.36, "O125": -1.27, "sum over the ligands": -0.84}, "gap_eV": {"r²SCAN+rVV10": 3.51, "HSE06-D3(BJ)": 4.38}, "dipole_e_Å": 0.17}, {"state": "the surface with 2 CH₃COO on its Y atom and 2 H on its O atoms", "formula": "Y₄₈C₄H₈O₇₆", "other_starts_relaxed_by_dft_lie_higher_by_eV": [0.2, 0.32, 0.33], "bonded_neighbours_Å": {"Y106": "O109 2.12, O88 2.18, O80 2.20, O115 2.38, O133 2.44, O123 2.50", "H121": "O115 0.96", "H122": "O111 0.96"}, "bonds_that_tie_it_to_the_surface_Å": {"Y106": [2.12, 2.18, 2.2, 2.38]}, "ligands'_bonds_to_metal_atoms_Å": ["CH₃COO: O123–Y106 2.50, O126–Y99 2.52, O126–Y103 2.75", "CH₃COO: O130–Y101 2.45, O133–Y104 2.45, O133–Y106 2.44"], "rise_from_its_starting_place_Å": 0.04, "bader_charges_e": {"Y106": 2.21, "O123": -1.3, "O126": -1.34, "O130": -1.27, "O133": -1.36, "sum over the ligands": -1.7}, "gap_eV": {"r²SCAN+rVV10": 3.56, "HSE06-D3(BJ)": 4.43}, "band_edges_from_the_vacuum_eV": {"r²SCAN+rVV10": {"highest_filled": -5.36, "lowest_empty": -1.8}, "HSE06-D3(BJ)": {"highest_filled": -6.02, "lowest_empty": -1.6}}, "dipole_e_Å": 0.37, "positions_Å": "O80 9.26 3.46 11.16; O88 9.56 0.86 12.31; Y99 7.46 -0.09 13.09; Y101 11.39 6.75 13.18; Y103 11.49 0.04 13.24; Y104 7.56 6.68 13.20; Y106 9.20 2.79 13.26; O109 7.20 2.14 13.46; O111 11.28 8.91 14.32; O115 11.43 2.37 13.98; H121 11.44 2.55 14.92; H122 11.33 8.82 15.27; O123 9.29 1.72 15.52; C124 9.35 0.49 15.73; C125 9.56 -0.01 17.14; O126 9.28 -0.40 14.81; H127 9.61 0.81 17.85; H128 8.74 -0.68 17.40; H129 10.47 -0.60 17.18; O130 10.50 6.26 15.41; C131 9.57 5.45 15.31; C132 8.87 4.90 16.50; O133 9.15 5.07 14.13; H134 9.26 5.33 17.42; H135 7.79 5.10 16.41; H136 8.98 3.81 16.51"}, {"state": "CH₃COOH", "formula": "C₂H₄O₂", "bonded_neighbours_Å": {"H1": "O2 0.97"}, "bader_charges_e": {"H1": 0.59, "O5": -1.23}}]}, "run_times": ["r²SCAN+rVV10 relaxation in our DFT code, with the learned potential PET-MAD choosing the steps, 12 runs (120 to 136 atoms): 65 to 694 s each on 16 vCPUs (AMD EPYC, AMD EPYC 9755, Intel Xeon).", "r²SCAN+rVV10 single point in our DFT code, with a search for lower electronic states, 12 runs (120 to 136 atoms): 155 to 410 s each on 16 vCPUs (AMD EPYC, AMD EPYC 9755, Intel Xeon).", "search for low forms with the learned potential PET-MAD and D3(BJ), 6 runs (122 to 136 atoms): 1,667 to 3,374 s each on 16 vCPUs (AMD EPYC, Intel Xeon).", "search for low forms with the learned potential PET-MAD and D3(BJ) (120 atoms): 2,345 s on 32 vCPUs (AMD EPYC).", "rev-vdW-DF2 single point in our DFT code, with a search for lower electronic states, 3 runs (120 to 136 atoms): 75 to 115 s each on 16 vCPUs (AMD EPYC).", "RPBE single point in our DFT code, with a search for lower electronic states, 3 runs (120 to 136 atoms): 57 to 133 s each on 16 vCPUs (AMD EPYC, AMD EPYC 9755).", "HSE06-D3(BJ) single point in our DFT code, with a search for lower electronic states (120 atoms): 18 s on one H200.", "ωB97M-V single point in our DFT code, with a search for lower electronic states (120 atoms): 44 s on one H200.", "HSE06-D3(BJ) single point in our DFT code, with a search for lower electronic states, 2 runs (128 to 136 atoms): 25 s each on one H100.", "ωB97M-V single point in our DFT code, with a search for lower electronic states, 2 runs (128 to 136 atoms): 78 s each on one H100.", "search for a molecule's low forms with the learned potential OrbMol-v2 (8 atoms): 14 s on 8 vCPUs (Intel Xeon).", "r²SCAN+rVV10 relaxation of a molecule in our DFT code, with the learned potential OrbMol-v2 choosing the steps (8 atoms): 18 s on 16 vCPUs (AMD EPYC).", "r²SCAN+rVV10 single point of a molecule in our DFT code, with a search for lower electronic states (8 atoms): 40 s on 8 vCPUs (AMD EPYC).", "rev-vdW-DF2 single point of a molecule in our DFT code, with a search for lower electronic states (8 atoms): 25 s on 8 vCPUs (AMD EPYC).", "RPBE single point of a molecule in our DFT code, with a search for lower electronic states (8 atoms): 12 s on 8 vCPUs (AMD EPYC).", "HSE06-D3(BJ) single point of a molecule in our DFT code, with a search for lower electronic states (8 atoms): 28 s on 8 vCPUs (AMD EPYC).", "ωB97M-V single point of a molecule in our DFT code, with a search for lower electronic states (8 atoms): 117 s on 8 vCPUs (AMD EPYC)."]}